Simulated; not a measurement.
{"formula": "KNiCl3", "space_group": "P6_3/mmc", "property": "magnetic ground state among collinear orders", "method": {"name": "r²SCAN+U (U = 2.4 eV on Ni)", "program": "dft", "known_error": "On oxides and halides with a U in our tests, it told rightly whether a magnet has a net moment or is an antiferromagnet in 158 of 184, missed measured ordered moments by 0.3 μB on average, and gave an order to 10 of 11 that really have none. Its competing phases and elements may have used any of our builds. Put on one zero, their energies agreed within 0.13 meV per atom in nine of ten, but about one magnetic run in fifty ended in another state."}, "notes": ["The moments are spins alone, and a site's is that within a sphere whose radius is about 0.4 of its atom's shortest bond.", "In our tests on five chlorides and bromides, the gap in r²SCAN with a U was up to 1.5 eV too narrow."], "caution": "Some of these results are doubtful; see the notes after them.", "values": {"magnetic_order": "antiferromagnetic", "kind_of_order_is_decided_in_this_method": true, "net_moment_μB_per_formula_unit": 0.0, "site_moments_μB": {"Ni": [1.67, -1.67]}, "list_of_orders": [{"order": "the ground state's order (spins opposed in all of the Ni–Ni pairs at 2.95 Å and 2/3 at 6.86 Å)", "energy_meV_per_magnetic_atom": -6.8}, {"order": "spins opposed in all of the Ni–Ni pairs at 2.95 Å and none at 6.86 Å", "energy_meV_per_magnetic_atom": -5.1}, {"order": "spins opposed in half of the Ni–Ni pairs at 2.95 Å and 2/3 at 6.86 Å", "energy_meV_per_magnetic_atom": -4.2}, {"order": "spins opposed in half of the Ni–Ni pairs at 2.95 Å and none at 6.86 Å", "energy_meV_per_magnetic_atom": -2.4}, {"order": "parallel spins", "energy_meV_per_magnetic_atom": 0}]}, "structure": {"cell": {"a": 6.862, "c": 5.902}, "sites": [["K", "2c", "1/3", "2/3", 0.25], ["Ni", "2a", 0, 0, 0], ["Cl", "6h", 0.8396, 0.6792, 0.25]], "relaxed_in": "r²SCAN+U (U = 2.4 eV on Ni)", "starting_structure": "a calculated one from the Alexandria database"}, "ground_state": {"method": "r²SCAN+U", "program": "dft", "energy_above_hull_meV_per_atom": 0}, "notes_on_the_results": {"notes": ["By their coarse meshes of k-points, the list's energies can be several meV off.", "Spins are opposed in all of the Ni–Ni pairs at 2.95 Å. The spins form alternating (102) layers, 2.6 Å apart.", "This is the lowest state found from seven collinear starts. The list's distances and energies, per Ni, are from rougher runs with fewer k-points, on the structure relaxed from parallel spins. With the full k-points, and relaxed only where that promised a gain, this state lies 6.8 meV per Ni below parallel spins. Relaxing this order promised next to no gain, so its structure is the one to which the parallel start relaxed. The list leaves out further states, from −1.9 up."]}}